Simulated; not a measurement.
{"formula": "Zn2MnWO6", "space_group": "P2_1/c", "property": "electric field gradients and quadrupole couplings", "method": {"name": "r²SCAN+U (U = 1.7 eV on Mn and 3 eV on W)", "program": "dft", "known_error": "In our tests on 74 crystals, none a known magnet or with a U, 83 quadrupole couplings lay typically 10% from the measured ones, but small ones can be far off, and in four salts with nearly degenerate d orbitals Fe's Mössbauer splittings were mostly 1.6 to 3 times too large."}, "notes": ["The gradients are for atoms at rest. Vzz is the tensor's principal value of largest size. A coupling is the size of eQVzz/h, for the isotope's tabulated quadrupole moment Q (Stone, IAEA, INDC(NDS)-0833, 2021). A site's number counts its element's sites in the structure's order.", "Spin–orbit coupling is left out, which can move the gradients at and beside W. In our tests it moved some heavy elements' by next to nothing, and Bi's in Bi₂Se₃ by over half.", "We haven't compared a gradient at W with measurement, so the known error doesn't cover it.", "The gradients are those of the magnetic state, whose order, uneven filling of the orbitals or slight distortion can give a site a gradient or an asymmetry that the structure's symmetry forbids. Where it makes a site's atoms differ, the largest is given. An NQR line leaves out the hyperfine field of that order, which would split it.", "The remaining notes are on the crystal's structure and ground state.", "In our tests on oxides of divalent Mn or Ni, the gap in r²SCAN with a U was mostly too narrow, by up to 1.8 eV.", "With spin–orbit coupling a gap in r²SCAN+U is usually too narrow, so it needn't be nearer the real one than the gap without.", "r²SCAN+U can choose the wrong magnetic order, or give one to a crystal that really has none."], "caution": "Some of these results are doubtful; see the notes after them.", "values": {"sites": {"Zn": {"Vzz_1e21_V_per_m2": -4.76, "asymmetry": 0.43, "isotope": "67Zn", "quadrupole_coupling_size_MHz": 14.0, "highest_NQR_line_MHz": 4.07}, "Mn": {"Vzz_1e21_V_per_m2": -6.43, "asymmetry": 0.77, "Vzz_axis": "towards a neighbouring O", "isotope": "55Mn", "quadrupole_coupling_size_MHz": 51.3, "highest_NQR_line_MHz": 14.1}, "W": {"Vzz_1e21_V_per_m2": 26.3, "asymmetry": 0.36}, "O1": {"Vzz_1e21_V_per_m2": -3.61, "asymmetry": 0.41, "isotope": "17O", "quadrupole_coupling_size_MHz": 2.23, "highest_NQR_line_MHz": 0.65}, "O2": {"Vzz_1e21_V_per_m2": -2.38, "asymmetry": 0.58, "isotope": "17O", "quadrupole_coupling_size_MHz": 1.47, "highest_NQR_line_MHz": 0.417}, "O3": {"Vzz_1e21_V_per_m2": -3.04, "asymmetry": 0.92, "isotope": "17O", "quadrupole_coupling_size_MHz": 1.88, "highest_NQR_line_MHz": 0.505}}}, "structure": {"cell": {"a": 5.244, "b": 5.235, "c": 9.324, "beta": 122.7}, "sites": [["Zn", "4e", 0.2231, 0.0249, 0.7384], ["Mn", "2a", 0, 0, 0], ["W", "2d", 0.5, 0, 0.5], ["O", "4e", 0.1541, 0.1044, 0.2729], ["O", "4e", 0.234, 0.6607, 0.0524], ["O", "4e", 0.4469, 0.191, 0.0881]], "relaxed_in": "r²SCAN+U (U = 1.7 eV on Mn and 3 eV on W)", "starting_structure": "a calculated one from the Alexandria database"}, "ground_state": {"method": "r²SCAN+U", "program": "dft", "energy_above_hull_meV_per_atom": 101, "magnetic_order": "antiferromagnetic"}, "notes_on_the_results": {"notes": ["By Löwdin's projections, Mn's d orbitals hold 5.20 electrons, and dxy + dx²−y² − (dxz + dyz)/2 − dz² is −0.02, with z along the axis of Vzz. These counts move charge from anions to cations, so they compare only between sites with like neighbours, and to about 0.03 electron. A positive imbalance makes Vzz more positive, but uneven p orbitals, which aren't counted, often outweigh it.", "Where the asymmetry is near 1, Vzz's sign and axis say little.", "The remaining notes are on the crystal's structure and ground state.", "Another structure of this formula, one from the Materials Project in space group R3, lies 32 meV per atom below the crystal.", "The ground state's band edges weren't searched for again with spin–orbit coupling, so its gap with that may be too wide."]}, "run_times": {"this_property": ["r²SCAN+U single point with electric field gradients (40 atoms, 96 k-points, spin-polarised): 44 s on 16 vCPUs (AMD EPYC).", "r²SCAN+U single point (40 atoms, 96 k-points, spin-polarised): 65 s on 16 vCPUs (AMD EPYC).", "Together these used 29 vCPU-minutes."]}}